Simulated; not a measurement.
{"formula": "Si2ON2", "space_group": "Cmc2_1", "property": "point defect", "of": {"defect": "V on Si's site"}, "method": {"name": "HSE06 supercell at one k-point, with the atoms relaxed from where r²SCAN left them after a search in PBEsol, and corrected for its size, with r²SCAN's changes of energy in a larger supercell of 160 atoms", "program": "VASP 6.6.1, with our DFT code for the band gap and the permittivities, and pydefect 0.10.1 for the correction", "known_error": "Twelve levels of V to Ni in five semiconductors, none an oxide or halide, lay 0.2 eV too near the valence band on average and up to 0.75; those tests had no larger supercell and no relaxation in the hybrid. This method failed a later check on 3d metals on a host atom's site, though it would have passed without the cases in Ge. It missed 10 of 29 measured levels, and we allowed at most a fifth. With each missed one put at a band edge, it was off by 22% of the gap on average, and a guess of mid-gap by 22%. That leaves out 16 more, which it hadn't settled or hadn't been run for. Of the 14 in hosts other than Ge it missed 1, and was off by 9%, against that guess's 22%."}, "notes": ["Charges from +1 to −3 were calculated, in a supercell of 80 atoms whose images lie 10.5 Å apart. There, at one mean-value k-point, away from Γ, VASP relaxed 39 defect structures with PBEsol, and then, with r²SCAN, the best at each charge that the defect held. A relaxation stops, often at its first step in the second functional, once it is predicted to gain under 4 meV more in the first or 8 meV in the second, and that gain is counted. One that runs out of steps may have up to 50 meV left. The size correction (after Kumagai and Oba) uses a static permittivity of 5.3 to 6.4 by axis.", "Where V has a partly filled d or f shell, its levels are less sure, since its starting structures and spins come from semilocal functionals, and a hybrid too can misplace such a shell.", "Only the nearest neighbours are listed, so longer bonds may be left out.", "The remaining notes are on the crystal's structure and ground state.", "The gap in r²SCAN is typically 20 to 30% too narrow, by our tests."], "caution": "Some of these results are doubtful; see the notes after them.", "structure": {"cell": {"a": 8.885, "b": 5.501, "c": 4.856}, "sites": [["Si", "8b", 0.1768, 0.1506, 0], ["O", "4a", 0, 0.2108, 0.0513], ["N", "8b", 0.2183, 0.1241, 0.6552]], "relaxed_in": "r²SCAN", "starting_structure": "a measured one from the Crystallography Open Database"}, "values": {"host_band_gap_eV": 6.59, "stable_charges": [1, 0, -1, -2], "transition_levels": [{"charges": "+1/0", "above_valence_band_eV": 1.56, "below_conduction_band_eV": 5.03}, {"charges": "0/-1", "above_valence_band_eV": 3.25, "below_conduction_band_eV": 3.34}, {"charges": "-1/-2", "above_valence_band_eV": 6.26, "below_conduction_band_eV": 0.32}], "capture_of_a_carrier": {"charge_before": 0, "captures": "electron", "zero_phonon_line_eV": 3.34, "relaxation_energy_eV": 0.98, "mean_phonon_energy_meV": 114, "huang_rhys_factor": 8.6, "classical_barrier_to_nonradiative_capture_eV": 1.42, "emission_peak_if_radiative_eV": 2.36, "emission_width_at_300_K_eV": 0.8}}, "ground_state": {"method": "r²SCAN", "program": "our DFT code", "energy_above_hull_meV_per_atom": 0, "magnetic_order": "none"}, "notes_on_the_results": {"notes": ["VASP then relaxed the perfect cell and five of the defect's structures in HSE06, on the same lattice. The perfect cell's atoms moved by up to 0.03 Å, which gained 0.02 eV, and the defect's structures were given the same moves beforehand. The valence-band top is the perfect cell's highest level, moved by r²SCAN's step from its k-point to the true top. The gap of 6.59 eV is HSE06's by our DFT code on r²SCAN's structure, less the 0.02 eV by which relaxing narrowed it at the cell's k-point.", "With r²SCAN, VASP also relaxed the states that are stable or nearly so in a larger supercell, of 160 atoms whose images lie 13.2 Å apart, and corrected them likewise. That changed their energies by −0.02 eV at +1, −0.03 eV at 0, −0.08 eV at −1 and −0.13 eV at −2. HSE06 wasn't run in that cell, and its energies at those charges are given the same changes.", "As the Fermi level rises through the gap, the defect's charge goes from +1 to 0, then −1, then −2. (+1/0) lies 1.56 eV above the valence-band top and 5.03 eV below the conduction-band bottom. (0/−1) lies 3.25 eV above the valence-band top and 3.34 eV below the conduction-band bottom. (−1/−2) lies 6.26 eV above the valence-band top and 0.32 eV below the conduction-band bottom.", "Counting from the valence-band top, the study from r²SCAN's energies, in HSE06's gap of 6.61 eV on r²SCAN's structure, has (+1/0) at 2.07 eV; (0/−1) at 3.63 eV; (−1/−2) at 6.42 eV.", "At a charge of +1, it has 1 O at 1.72 Å and 3 N at 1.77 Å, where Si had 1 O at 1.62 Å and 3 N at 1.72 Å. At a charge of 0, with one unpaired electron and 91% of the atoms' spin on one V, it has 1 O at 1.75 Å and 3 N at 1.84 Å, where Si had 1 O at 1.62 Å and 3 N at 1.72 Å. At a charge of −1, with two unpaired electrons and 96% of the atoms' spin on one V, it has 1 O at 1.81 Å and 3 N at 1.91 to 1.95 Å, where Si had 1 O at 1.62 Å and 3 N at 1.72 Å. At a charge of −2, with three unpaired electrons and 97% of the atoms' spin on one V, it has 1 O at 1.92 Å and 3 N at 2.04 Å, where Si had 1 O at 1.62 Å and 3 N at 1.72 Å, and lies 0.3 Å off the site.", "The defect's own relaxation in HSE06 gained 0.01 eV at +1, 0.01 eV at 0, 0.01 eV at −1, 0.25 eV at −2 and 0.02 eV at −3.", "At a charge of 0 the defect can capture an electron from the conduction-band bottom, which frees 3.34 eV. The atoms then move, by 1.6 amu^½ Å in mass-weighted distance, and give 0.98 eV to phonons, so the emission peaks at 2.36 eV. Of that relaxation, 0.30 eV is the correction for the cell's size, mostly for the ions' polarisation beyond it. The motion and its forces are only those within the cell. By the forces that set off that motion, the phonons' mean energy is 114 meV, and so the Huang–Rhys factor is 8.6. That makes the band 0.79 eV wide at half its height in the cold, and 0.80 eV at 300 K. The two states' parabolas cross 1.4 eV up, which is the classical barrier to capture without light. Any error in HSE06's gap passes into these energies. Stiff modes rule the phonons' mean energy, so the Huang–Rhys factor is a lower bound. This isn't the light of a transition within V's own d or f shells, which wasn't calculated. In our one test, HSE06 put the emission of C in GaN 0.6 eV too low.", "In the study in r²SCAN, the last electron at a charge of −2 is bound hardly more deeply, if at all, than one that traps itself in the perfect crystal, which gains perhaps 0.17 eV with its self-interaction avoided. So it may belong or pass to the host, and that charge may not be stable. HSE06 often makes so wide a gap too narrow, by a few tenths of an eV or, in the widest, by over 2 eV, so levels may lie further from one edge or both than is given, and one just inside the true gap may be missed.", "The functionals r²SCAN, HSE06 and DD-RSH-CAM agree that this defect can turn positive (a donor level) or negative (an acceptor level), and that it is stable at a charge of +1, 0, −1 and −2. A level counts here however deep it is, and needn't dope the crystal. Of the levels that can be compared, (+1/0) differs most: r²SCAN, HSE06 and DD-RSH-CAM put it 31%, 24% and 19% of the way up their gaps, and differ by 12% of the gap. These results aren't independent: each hybrid starts from r²SCAN's structures and spins and tries no other charge, and r²SCAN takes HSE06's band edges.", "Across a series of dopants on Si's site in this crystal, r²SCAN, HSE06 and DD-RSH-CAM mostly agree on the trend of the levels that all three give as values. Among 9 dopants, 36 pairs of those levels have the same charges and lie at least 5% of the gap apart in some functional, and all three put 34 of these pairs in the same order. That leaves out any level that one of them doesn't settle, on which they may agree less. On whether a dopant can turn positive, negative, both or neither anywhere in the gap, they agree for 6 of the 7 whose stable charges all three give."]}, "run_times": {"this_property": ["Our DFT code, r²SCAN single point (10 atoms, 72 k-points): 4 s on 4 vCPUs (AMD EPYC).", "Our DFT code, HSE06 single point with band energies (10 atoms, 60 k-points, bands at 2 k-points): 28 s on 16 vCPUs (AMD EPYC).", "Our DFT code, r²SCAN single point with band energies (10 atoms, 180 k-points, bands at 4 k-points): 5 s on 4 vCPUs (AMD EPYC).", "Our DFT code, r²SCAN DFPT Γ-point phonons, permittivity and Born charges with their ground state (10 atoms, 72 k-points, further k-points of its own for the field's response): 14 s on 16 vCPUs (AMD EPYC).", "pydefect, finite-size charge corrections, 51 runs: 1 to 5 s each on 4 vCPUs, summing to 2.0 min.", "Its runs, timed or not, include those on the perfect crystal, and the semilocal search for the defect's structures."]}}